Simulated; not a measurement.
{"formula": "CaGeI4", "space_group": "C2/m", "property": "spin–orbit splittings at the band edges", "method": {"name": "r²SCAN with spin–orbit coupling", "program": "dft", "known_error": "In our tests on 11 semiconductors with no atom heavier than tellurium, r²SCAN's split-off energies were typically 5% under the measured ones (in Carrier and Wei, arXiv:cond-mat/0403409), while its gaps are usually too narrow, and its spin splittings have had only one test against measurement (Sakano et al., arXiv:1205.3005)."}, "notes": ["The bands, and so the gap, were made self-consistent with spin–orbit coupling, with no atom moved.", "The crystal has an inversion, which with time reversal keeps every level twofold, so no band's spins are split.", "Coordinates of k are in the reciprocal axes of the conventional cell.", "The remaining notes are on the crystal's structure and ground state.", "The gap of a halide in r²SCAN+rVV10 is typically 25 to 35% too narrow, by our tests.", "With spin–orbit coupling a gap in r²SCAN+rVV10 is usually too narrow, so it needn't be nearer the real one than the gap without."], "values": {"r²SCAN_gap_without_the_coupling_eV": 2.62, "r²SCAN_gap_with_the_coupling_eV": 2.5, "valence_top_at": "zone-boundary point k = (0, 0, 0.5)", "conduction_bottom_at": "zone-boundary point k = (1, 0, 0)", "valence_spin_splitting_meV": 0, "valence_spin_splitting_coefficient_α_eV_Å": 0, "conduction_spin_splitting_meV": 0, "conduction_spin_splitting_coefficient_α_eV_Å": 0}, "structure": {"cell": {"a": 15.757, "b": 4.338, "c": 7.576, "beta": 118.54}, "sites": [["Ca", "2a", 0, 0, 0], ["Ge", "2d", 0, 0.5, 0.5], ["I", "4i", 0.1258, 0, 0.7831], ["I", "4i", 0.3728, 0, 0.6962]], "relaxed_in": "r²SCAN+rVV10", "starting_structure": "a calculated one, made by putting other elements into a structure from the Materials Project or the Crystallography Open Database and relaxing it with the learned potential PET-OMat"}, "ground_state": {"method": "r²SCAN+rVV10", "program": "dft", "energy_above_hull_meV_per_atom": 7, "magnetic_order": "none"}, "notes_on_the_results": {"notes": ["Without the coupling, neither edge is a threefold level that lies clear of the other bands, so no split-off energy is given."]}, "run_times": {"this_property": ["r²SCAN single point, 2 runs (6 atoms): 5 s (48 k-points) and 15 s (200 k-points) on 4 vCPUs (Intel Xeon 6975P-C).", "r²SCAN single point with band energies, 3 runs (6 atoms, 48 k-points): from 7 s (bands at 15 k-points) to 14 s (bands at 60 k-points) on 4 vCPUs, summing to 31 s.", "r²SCAN+SOC single point with band energies (6 atoms, 48 k-points, with a search for the band edges over many further k-points): 18 s on 16 vCPUs (Intel Xeon).", "Together these used 8.2 vCPU-minutes."]}}